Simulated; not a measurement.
{"formula": "LaNiP2", "space_group": "I-4m2", "property": "Bader charges", "method": {"name": "r²SCAN, with Bader's analysis of the density", "program": "our DFT code", "known_error": "In our tests on over 100 crystals, our DFT code's and VASP's mean charges of an element differed by 0.01 e in the median, and by about 0.3 e at most, in perchlorates, where our DFT code's match a calculation with all the electrons."}, "notes": ["A Bader charge is not an oxidation state: in a salt it's usually smaller, and in an alloy it also counts how the atoms share the space.", "Our own script averages the atoms' charges, and gives any maximum of the density on a bond between two like atoms of a non-metal or metalloid to those atoms.", "Electrons between the atoms, as in an electride, count as an atom's unless the density has a maximum there."], "structure": {"cell": {"a": 4.038, "c": 9.051}, "sites": [["La", "2a", 0, 0, 0], ["Ni", "2c", 0, 0.5, 0.25], ["P", "4e", 0, 0, 0.3728]], "relaxed_in": "r²SCAN", "starting_structure": "a calculated one from the Alexandria database"}, "values": {"mean_charges_e": {"La": 1.61, "Ni": -0.07, "P": -0.77}, "mean_basin_volumes_Å3": {"La": 19.7, "Ni": 12.8, "P": 20.6}}, "ground_state": {"method": "r²SCAN", "program": "our DFT code", "energy_above_hull_meV_per_atom": 61, "magnetic_order": "none"}, "run_times": {"this_property": ["Our DFT code, r²SCAN single point with Bader charges (4 atoms, 3,200 k-points): 27 s on 4 vCPUs (AMD EPYC)."]}}